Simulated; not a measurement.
{"formula": "K2Ge(OH)6", "space_group": "R-3", "property": "relaxed structure and formation energy", "method": {"name": "r²SCAN", "program": "dft", "known_error": "On oxides and halides in our tests, it missed measured formation enthalpies by 0.07 eV per atom and volumes by 1% on average. Its competing phases and elements may have used any of our builds. Put on one zero, their energies agreed within 0.13 meV per atom in nine of ten, but about one magnetic run in fifty ended in another state."}, "notes": ["A learned potential took the relaxation's first steps, and DFT finished it. No distortion of lower symmetry was looked for, except any that an order of spins or orbitals brings, so the crystal may be unstable against one.", "The hull is built from a list of measured and predicted phases of these elements, in the same method. Most of those were relaxed by a learned potential and then loosely by DFT, which in a few left the potential's cell as it was.", "The formation energy leaves out zero-point energy, which matters with so much hydrogen.", "The formation energy is relative to bcc K, diamond Ge, O₂ molecules and H₂ molecules.", "Our list of phases has no other structure of this formula, so none was compared.", "The gap in r²SCAN is typically 20 to 30% too narrow, by our tests."], "values": {"formation_energy_eV_per_atom": -1.443, "energy_above_hull_meV_per_atom": 0, "cohesive_energy_eV_per_atom": 3.89, "band_gap_eV": 5.05, "gap_is_direct": false, "least_direct_gap_eV": 5.07, "density_g_per_cm3": 2.89, "volume_Å3_per_atom": 9.69, "magnetic_order": "none", "dimensions_of_bonding": 3, "is_polar": false, "nearest_neighbours_Å": {"O–H": 0.97, "Ge–O": 1.91, "K–O": 2.73}, "neighbours": {"K": "9 O (3 at 2.73, 3 at 2.90 and 3 at 2.93 Å)", "Ge": "6 O at 1.91 Å [GeO₆ octahedron]", "O": "1 H at 0.97 Å, 1 Ge at 1.91 Å and 3 K (1 at 2.73, 1 at 2.90 and 1 at 2.93 Å)", "H": "1 O at 0.97 Å, facing 1 O at 1.97 Å (O–H···O 165°)"}, "shortest_distances_of_other_pairs_Å": {"K–Ge": 3.56, "K–K": 3.85}, "lowest_mixture_of_other_formulas": [{"formula": "KOH·2H2O", "space_group": "Fdd2", "share_of_atoms": 0.6, "formation_energy_eV_per_atom": -1.222, "structure_is_from": "the Materials Project"}, {"formula": "KGeO2(OH)", "space_group": "Cmc2_1", "share_of_atoms": 0.4, "formation_energy_eV_per_atom": -1.727, "structure_is_by_analogy": true}], "energy_above_that_mixture_meV_per_atom": -19}, "structure": {"cell": {"a": 6.39, "c": 12.329}, "sites": [["K", "6c", 0, 0, 0.2889], ["Ge", "3a", 0, 0, 0], ["O", "18f", 0.0572, 0.4722, 0.7547], ["H", "18f", 0.0226, 0.5785, 0.7981]], "relaxed_in": "r²SCAN", "before_relaxation": {"source": "a calculated one, made by putting other elements into a structure from the Materials Project or the Crystallography Open Database and relaxing it with the learned potential PET-OMat", "space_group": "R-3", "cell": {"a": 6.551, "c": 12.297}, "sites": [["K", "6c", 0, 0, 0.2962], ["Ge", "3a", 0, 0, 0], ["O", "18f", 0.0585, 0.4773, 0.7567], ["H", "18f", 0.027, 0.5848, 0.8004]]}}, "notes_on_the_results": {"notes": ["The relaxed crystal is itself among the listed phases, one from OQMD.", "No moments survive from a start with parallel spins.", "The band gap is indirect, from a point near k = (0.22, −0.08, 0.25) to Γ. At their nearest, the two edges' k-points lie 0.25 Å⁻¹ apart. The least direct gap lies at Γ. Here k is in the reciprocal axes of the conventional cell."]}, "run_times": {"relaxation_and_ground_state": ["The learned potential PET-MAD, first guess at the structure, which DFT may not use (15 atoms): 10 s on 4 vCPUs (AMD EPYC).", "r²SCAN single point, 2 runs (15 atoms): 10 s (7×7×7 k-mesh) and 14 s (4×4×4 k-mesh, spin-polarised) on 4 vCPUs.", "r²SCAN relaxation (15 atoms, 4×4×4 k-mesh, 5 steps): 9 s on 4 vCPUs (AMD EPYC).", "r²SCAN single point with band energies, 3 runs (15 atoms, 4×4×4 k-mesh): from 7 s (bands at 22 k-points) to 10 s (bands at 71 k-points) on 4 vCPUs, summing to 24 s.", "Together these used 4.5 vCPU-minutes."]}}